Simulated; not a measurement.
{"formula": "As2S3", "space_group": "P2_1/c", "property": "point defect", "of": {"defect": "S vacancy", "site": ["S", "4e", 0.3865, 0.6222, 0.9007]}, "method": {"name": "HSE06 supercell at one k-point, with the atoms held where r²SCAN+rVV10 left them after a search in PBEsol, and corrected for its size", "program": "VASP 6.6.1, with our DFT code for the band gap and the permittivities, and pydefect 0.10.1 for the correction", "known_error": "Seven anion vacancies' levels were 0.5 eV from measured ones on average."}, "notes": ["Charges from +2 to −2 were calculated, in a supercell of 60 atoms whose images lie 9.6 Å apart. There, at one mean-value k-point, away from Γ, VASP relaxed 15 defect structures with PBEsol, and then, with r²SCAN+rVV10, the best at each charge that the defect held. A relaxation stops, often at its first step in the second functional, once it is predicted to gain under 4 meV more in the first or 8 meV in the second, and that gain is counted. One that runs out of steps may have up to 50 meV left. The size correction (after Kumagai and Oba) uses a static permittivity of 5.7 to 12.7 by axis. Of three sites it is on the one that is lowest at a charge of +2, by 0.01 and 0.03 eV in PBEsol. Its other charges were started only there, and on another site its levels may differ.", "Only the nearest neighbours are listed, so longer bonds may be left out.", "The remaining notes are on the crystal's structure and ground state.", "The gap in r²SCAN+rVV10 is typically 20 to 30% too narrow, by our tests."], "caution": "Some of these results are doubtful; see the notes after them.", "values": {"host_band_gap_eV": 2.72, "stable_charges": [2, 0, -2], "further_charges_may_be_stable": true, "transition_levels": [{"charges": "+2/0", "above_valence_band_eV": 0.52, "below_conduction_band_eV": 2.2}, {"charges": "0/-2", "above_valence_band_eV": 2.3, "below_conduction_band_eV": 0.43}]}, "structure": {"cell": {"a": 4.28, "b": 9.634, "c": 12.196, "beta": 110.07}, "sites": [["As", "4e", 0.0992, 0.3075, 0.2342], ["As", "4e", 0.3762, 0.179, 0.0129], ["S", "4e", 0.0569, 0.7061, 0.1224], ["S", "4e", 0.1672, 0.1028, 0.1517], ["S", "4e", 0.3865, 0.6222, 0.9007]], "relaxed_in": "r²SCAN+rVV10", "starting_structure": "a measured one from the Crystallography Open Database"}, "ground_state": {"method": "r²SCAN+rVV10", "program": "our DFT code", "energy_above_hull_meV_per_atom": 0, "magnetic_order": "none"}, "notes_on_the_results": {"notes": ["VASP then ran HSE06 on five of the defect's structures and on the perfect cell, with the atoms held. Those are the states that were stable in r²SCAN or might become so, and the hybrid hasn't tested any other charge. The valence-band top is the perfect cell's highest level, moved by r²SCAN's step from its k-point to the true top, and the gap of 2.7 eV is HSE06's by our DFT code.", "As the Fermi level rises through the gap, the defect's charge goes from +2 to 0, then −2. (+2/0) lies 0.52 eV above the valence-band top and 2.20 eV below the conduction-band bottom. It takes more than one electron at once (negative U), and there the charge +1 lies 0.31 eV higher. (0/−2) lies 2.30 eV above the valence-band top and 0.43 eV below the conduction-band bottom. It takes more than one electron at once (negative U), and there the charge −1 lies 0.15 eV higher.", "Counting from the valence-band top, the study from r²SCAN+rVV10's energies, in the same gap, has (+2/0) at 0.45 eV; (0/−2) at 2.23 eV.", "At a charge of +2, one As atom nearby moves 1.0 Å away from the site, and then has 3 S at 2.24 to 2.60 Å, while one other As atom moves 0.8 Å away from the site. At a charge of 0, its 2 nearest As (at first 2.26 Å away) move by up to 0.6 Å inwards. At a charge of −2, its 2 nearest As (at first 2.26 Å away) move by 0.3 to 0.7 Å inwards.", "The study in r²SCAN has these doubts, which the hybrid hasn't tested. With the Fermi level at the conduction-band bottom, As on S's site and a distant vacancy of As together cost 0.9 eV less, so there this vacancy may turn into such a pair.", "HSE06 often makes so wide a gap too narrow, by a few tenths of an eV or, in the widest, by over 2 eV, so levels may lie further from one edge or both than is given, and one just inside the true gap may be missed."]}, "run_times": {"this_property": ["Our DFT code, r²SCAN single point (20 atoms, 20 k-points): 9 s on 4 vCPUs (AMD EPYC).", "Our DFT code, r²SCAN single point (20 atoms, 84 k-points): 10 s on 16 vCPUs (AMD EPYC).", "Our DFT code, r²SCAN single point with band energies, 4 runs (20 atoms): from 6 s (20 k-points, bands at 37 k-points) to 14 s (20 k-points, bands at 72 k-points) on 16 vCPUs (AMD EPYC), summing to 38 s.", "Our DFT code, HSE06 single point with band energies (20 atoms, 24 k-points, bands at 1 k-point): 3.0 min on 16 vCPUs (AMD EPYC).", "Our DFT code, r²SCAN DFPT Γ-point phonons, permittivity and Born charges with their ground state (20 atoms, 45 k-points, 45-point k-mesh for the density and further k-points of its own for the field's response): 2.1 min on 16 vCPUs (AMD EPYC).", "pydefect, finite-size charge corrections, 20 runs: 2 to 3 s each on 4 vCPUs (AMD EPYC), summing to 59 s.", "Its runs, timed or not, include those on the perfect crystal, and the semilocal search for the defect's structures."]}}